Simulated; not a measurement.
{"formula": "CaTa2O3(PO4)2", "space_group": "C2/c", "property": "Seebeck coefficient against doping and temperature", "of": {"carriers": "holes"}, "method": {"name": "Boltzmann equation at a constant relaxation time, on r²SCAN's bands with spin–orbit coupling", "program": "The DFT code and BoltzTraP2 26.3.1", "known_error": "In our only tests with gaps over 1 eV in r²SCAN, on three oxides and TiCoSb, whose gaps reach 2.2 eV, it fell short of all 14 measured coefficients, typically by a third. Our checks add no k-points between the lines that a note describes, so a value can occasionally be off by several times what they show, above all where many bands cross near an edge, as in a supercell."}, "notes": ["Each mass is that of one parabolic band with as many holes and the same conductivity or Seebeck coefficient.", "The values without an axis are for grains of all orientations side by side. In so low a symmetry the axes are the conductivity's principal ones, which are found anew at each doping and temperature.", "While one sign of carrier conducts, the coefficient depends on how the relaxation time changes with energy, and not on its length. The second set of values has scattering in proportion to the density of states, which in doped crystals missed measurements by more, nearly always falling short, and sometimes had the wrong sign.", "Doping only moves the Fermi level in the static crystal's bands, which is crude at 10²¹ per cm³. Phonon drag and polarons are left out, and whether the crystal can be so doped or so heated isn't calculated.", "The remaining notes are on the crystal's structure and ground state.", "In a wide-gap oxide of Ti, V, Nb, Ta, Mo or W, the gap in r²SCAN is typically 0 to 15% below the measured edge of absorption, by our tests."], "caution": "Some of these results are doubtful; see the notes after them.", "values": {"net_doping_per_cm3": [1e+18, 1e+19, 1e+20, 1e+21], "seebeck_coefficient_microvolt_per_K": {"300 K": [652, 454, 259, 86], "600 K": [752, 553, 356, 172], "900 K": [820, 622, 424, 234]}, "seebeck_coefficient_with_scattering_by_density_of_states_microvolt_per_K": {"300 K": [597, 399, 205, 38], "600 K": [691, 493, 296, 107], "900 K": [754, 556, 358, 166]}, "seebeck_coefficient_by_axis_microvolt_per_K": {"best conducting": {"300 K": [650, 452, 257, 84], "600 K": [743, 545, 348, 163], "900 K": [808, 610, 413, 224]}, "second": {"300 K": [650, 452, 256, 86], "600 K": [767, 569, 372, 193], "900 K": [842, 644, 446, 256]}, "third": {"300 K": [667, 469, 274, 95], "600 K": [752, 554, 356, 166], "900 K": [814, 615, 418, 226]}}, "conductivity_over_relaxation_time_1e18_per_ohm_m_s": {"300 K": [0.0064, 0.064, 0.61, 4.3], "600 K": [0.0034, 0.034, 0.33, 2.7], "900 K": [0.0022, 0.022, 0.22, 1.9]}, "conductivity_over_relaxation_time_by_axis_1e18_per_ohm_m_s": {"best conducting": {"300 K": [0.011, 0.11, 1.0, 7.1], "600 K": [0.0056, 0.056, 0.54, 4.3], "900 K": [0.0034, 0.034, 0.34, 3.0]}, "second": {"300 K": [0.0053, 0.053, 0.51, 3.4], "600 K": [0.0029, 0.029, 0.29, 2.4], "900 K": [0.0021, 0.021, 0.21, 1.9]}, "third": {"300 K": [0.003, 0.03, 0.29, 2.3], "600 K": [0.0017, 0.017, 0.17, 1.4], "900 K": [0.0011, 0.011, 0.11, 0.96]}}, "fermi_level_below_the_valence_band_top_eV": {"300 K": [-0.14, -0.08, -0.02, 0.07], "600 K": [-0.35, -0.23, -0.11, 0.02], "900 K": [-0.59, -0.41, -0.23, -0.04]}, "conductivity_mass_in_electron_masses": {"300 K": [4.4, 4.4, 4.6, 6.6], "600 K": [8.3, 8.3, 8.5, 10], "900 K": [13, 13, 13, 14]}, "seebeck_mass_in_electron_masses": {"300 K": [3.4, 3.4, 3.4, 3.0], "600 K": [3.7, 3.7, 3.7, 3.7], "900 K": [4.2, 4.2, 4.2, 4.3]}, "highest_power_factor_over_relaxation_time_1e10_W_per_m_K2_s": {"300 K": 5.0, "600 K": 8.0, "900 K": 11}, "doping_at_that_power_factor_per_cm3": {"300 K": 3e+20, "600 K": 9e+20, "900 K": 1e+21}, "seebeck_coefficient_at_that_power_factor_microvolt_per_K": {"300 K": 173, "600 K": 180, "900 K": 234}, "gap_of_these_bands_eV": 3.84}, "structure": {"cell": {"a": 14.969, "b": 10.793, "c": 5.225, "beta": 93.75}, "sites": [["Ca", "4e", 0, 0.1057, 0.25], ["Ta", "8f", 0.1245, 0.3795, 0.2329], ["P", "8f", 0.1482, 0.1671, 0.7431], ["O", "4e", 0, 0.3319, 0.25], ["O", "8f", 0.0841, 0.0689, 0.6352], ["O", "8f", 0.1117, 0.4756, 0.9268], ["O", "8f", 0.1199, 0.2154, 0.0045], ["O", "8f", 0.1502, 0.2743, 0.5491], ["O", "8f", 0.244, 0.1149, 0.7868]], "relaxed_in": "r²SCAN", "starting_structure": "a guess, made by putting other elements into another crystal's structure, and relaxing or resizing it with learned potentials"}, "ground_state": {"method": "r²SCAN", "program": "dft", "energy_above_hull_meV_per_atom": 0, "magnetic_order": "none"}, "notes_on_the_results": {"notes": ["The bands have a gap of 3.84 eV, against a gap of 3.92 eV without spin–orbit coupling.", "Within 0.3 eV of their top, the valence bands have maxima at Γ (one valley), at the zone-boundary point k = (1, 0, −0.5) (one valley, 0.15 eV lower), at a point near k = (0.83, 0, 0.37) (2 valleys, 0.18 eV lower) and at a point near k = (0.17, 0, −0.24) (2 valleys, 0.28 eV lower). Here k is in the reciprocal axes of the conventional cell. Valleys with a barrier of under 15 meV between them count as one. Where two bands cross, the interpolation can make the crossing look like a valley.", "The sums count the calculated bands' states within 1.2 eV of the band edges, with BoltzTraP2's limit on the Fermi function's argument (fd._FD_XMAX) set to 60. For the second set, our script finds the mean squared velocity at each energy in bins of 0.005 meV, on up to eight randomly shifted k-meshes.", "BoltzTraP2 interpolated the bands from 1,012 k-points that symmetry leaves distinct, and misses further points near the edges by about 1 meV. The crystal's lattice planes lie up to 8.7 Å apart, so each k-point near a band edge was put on a line of 16 across the zone, at right angles to those planes. As a check, the sums were repeated with lines of half as many, with other random shifts. That changes the given tables of Seebeck coefficients and conductivities by 3% or less, with a coefficient's size taken as at least 86 μV/K and at most 500.", "The highest power factor is sought among the dopings of 10¹⁷ to 10²¹ per cm³ that give the coefficient the carriers' own sign, and leave the Fermi level within 0.5 eV of the gap. At 900 K it is still rising at one of those limits."]}, "run_times": {"this_property": ["r²SCAN+SOC single point with band energies, 3 runs (32 atoms, 30 k-points): from 58 s (bands at 34 k-points) to 1.9 min (bands at 134 k-points) on 16 vCPUs (Intel Xeon), summing to 4.4 min.", "r²SCAN+SOC single point with band energies, 5 runs (32 atoms, 30 k-points, bands at 155 k-points): 1.8 to 2.5 min each on 16 vCPUs (Intel Xeon), summing to 11 min.", "BoltzTraP2, band interpolation and Boltzmann transport, 2 runs (32 atoms, 21 bands): 21 s (469 irreducible k-points) and 27 s (1,012 irreducible k-points) on 4 vCPUs (AMD EPYC).", "BoltzTraP2, band interpolation and search for valleys (32 atoms, 21 bands, 243 irreducible k-points): 3 s on 4 vCPUs (AMD EPYC).", "Together these used 4.3 vCPU-hours."]}}